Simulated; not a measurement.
{"formula": "AcInTeO6", "space_group": "P-31c", "property": "relaxed structure and formation energy", "method": {"name": "r²SCAN", "program": "our DFT code", "known_error": "On oxides and halides in our tests, it missed measured formation enthalpies by 0.07 eV per atom and volumes by 1% on average."}, "notes": ["A learned potential took the relaxation's first steps, and DFT finished it. No distortion of lower symmetry was looked for, except any that an order of spins or orbitals brings, so the crystal may be unstable against one.", "The values with spin–orbit coupling rest on a further run, with no atom moved. All the others leave it out. In our tests on six compounds, our DFT code and VASP differed by 0.01 eV per atom on average in the coupling's effect on the formation energy.", "The hull is built from a list of measured and predicted phases of these elements, in the same method. Most of those were relaxed by a learned potential and then loosely by DFT, which in a few left the potential's cell as it was.", "Our list of phases has no other structure of this formula, so none was compared.", "Actinium has no stable isotope, so this crystal is radioactive.", "The gap in r²SCAN is typically 20 to 30% too narrow, by our tests."], "structure": {"cell": {"a": 5.437, "c": 10.62}, "sites": [["In", "2c", "1/3", "2/3", 0.25], ["Ac", "2b", 0, 0, 0], ["Te", "2d", "2/3", "1/3", 0.25], ["O", "12i", 0.0318, 0.3865, 0.6455]], "relaxed_in": "r²SCAN", "before_relaxation": {"source": "a calculated one from the Alexandria database", "space_group": "P-31c", "cell": {"a": 5.497, "c": 10.651}, "sites": [["In", "2c", "1/3", "2/3", 0.25], ["Ac", "2b", 0, 0, 0], ["Te", "2d", "2/3", "1/3", 0.25], ["O", "12i", 0.0318, 0.3849, 0.6442]]}}, "values": {"formation_energy_eV_per_atom": -2.172, "energy_above_hull_meV_per_atom": 0, "cohesive_energy_eV_per_atom": 4.98, "band_gap_eV": 3.43, "gap_is_direct": false, "least_direct_gap_eV": 3.46, "density_g_per_cm3": 6.91, "volume_Å3_per_atom": 15.1, "magnetic_order": "none", "formation_energy_with_spin_orbit_eV_per_atom": -2.161, "band_gap_with_spin_orbit_eV": 3.41, "least_direct_gap_with_spin_orbit_eV": 3.41, "dimensions_of_bonding": 3, "is_polar": false, "nearest_neighbours_Å": {"Te–O": 1.93, "In–O": 2.16, "Ac–O": 2.54}, "neighbours": {"In": "6 O at 2.16 Å [InO₆ octahedron, angles 75 to 96°]", "Ac": "6 O at 2.54 Å [AcO₆ octahedron, angles 87 to 93°]", "Te": "6 O at 1.93 Å [TeO₆ octahedron, angles 86 to 94°]", "O": "1 Te at 1.93 Å, 1 In at 2.16 Å (Te–O–In 100°) and 1 Ac at 2.54 Å"}, "lowest_mixture_of_other_formulas": [{"formula": "Ac2TeO6", "space_group": "P2_12_12_1", "share_of_atoms": 0.5, "formation_energy_eV_per_atom": -2.735, "structure_is_by_analogy": true}, {"formula": "In2TeO6", "space_group": "P321", "share_of_atoms": 0.5, "formation_energy_eV_per_atom": -1.581, "structure_is_from": "the Materials Project"}], "energy_above_that_mixture_meV_per_atom": -13}, "notes_on_the_results": {"notes": ["Through its 6 O, In shares edges with 3 Te, and corners with 6 Ac. Through its 6 O, Ac shares corners with 6 In and 6 Te. Through its 6 O, Te shares edges with 3 In, and corners with 6 Ac.", "The formation energy is relative to tetragonal In, fcc Ac, trigonal Te and O₂ molecules.", "The relaxed crystal is itself among the listed phases, one from Alexandria.", "No moments survive from a start with parallel spins.", "The band gap is indirect, from a point near k = (0.15, 0.15, 0.3) to Γ. The least direct gap lies at Γ. Here k is in the reciprocal axes of the conventional cell."]}, "run_times": {"relaxation_and_ground_state": ["The learned potential PET-MAD, first guess at the structure, which DFT may not use (18 atoms): 12 s on 4 vCPUs (AMD EPYC).", "Our DFT code, r²SCAN single point, 3 runs (18 atoms): from 12 s (32 k-points) to 50 s (48 k-points, spin-polarised) on 4 vCPUs (Intel Xeon), summing to 99 s.", "Our DFT code, r²SCAN relaxation (18 atoms, 48 k-points, 6 steps): 1.8 min on 4 vCPUs (Intel Xeon).", "Our DFT code, r²SCAN single point with band energies, 3 runs (18 atoms, 48 k-points): from 30 s (bands at 27 k-points) to 39 s (bands at 33 k-points) on 4 vCPUs (Intel Xeon), summing to 1.8 min.", "Our DFT code, r²SCAN+SOC single point with band energies (18 atoms, 32 k-points, bands at 9 k-points): 35 s on 16 vCPUs (AMD EPYC).", "Together these used 31 vCPU-minutes."]}}